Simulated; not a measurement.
{"formula": "CaCuGe2O6", "space_group": "P2_1/c", "property": "Bader charges", "method": {"name": "r²SCAN+U (U = 3 eV on Cu), with Bader's analysis of the density", "program": "our DFT code", "known_error": "In our tests on over 100 crystals, our DFT code's and VASP's mean charges of an element differed by 0.01 e in the median, and by about 0.3 e at most, in perchlorates, where our DFT code's match a calculation with all the electrons."}, "notes": ["Sites are numbered by element in the order of the structure's list, and are given only where an element's atoms differ by 0.05 e or more.", "A Bader charge is not an oxidation state: in a salt it's usually smaller, and in an alloy it also counts how the atoms share the space.", "Our own script averages the atoms' charges, and gives any maximum of the density on a bond between two like atoms of a non-metal or metalloid to those atoms.", "The remaining notes are on the crystal's structure and ground state.", "In our tests on ten oxides and oxychlorides of divalent Cu, the gap in r²SCAN with a U missed measured ones by 0.4 eV on average, and was from 1.0 too narrow to 0.4 too wide.", "r²SCAN+U can choose the wrong magnetic order, or give one to a crystal that really has none."], "values": {"mean_charges_e": {"Ca": 1.66, "Cu": 1.26, "Ge": 2.46, "O": -1.31}, "charges_of_unlike_sites_e": {"O1": -1.34, "O2": -1.34, "O3": -1.27, "O4": -1.28, "O5": -1.28, "O6": -1.33}, "mean_basin_volumes_Å3": {"Ca": 11.9, "Cu": 9.2, "Ge": 7.4, "O": 13.6}}, "structure": {"cell": {"a": 10.125, "b": 9.215, "c": 5.192, "beta": 104.03}, "sites": [["Ca", "4e", 0.2146, 0.0462, 0.0283], ["Cu", "4e", 0.2742, 0.662, 0.03], ["Ge", "4e", 0.0076, 0.1487, 0.4182], ["Ge", "4e", 0.45, 0.1508, 0.6557], ["O", "4e", 0.0648, 0.5229, 0.8267], ["O", "4e", 0.1002, 0.2507, 0.6957], ["O", "4e", 0.1597, 0.68, 0.2783], ["O", "4e", 0.351, 0.0137, 0.7287], ["O", "4e", 0.3735, 0.6373, 0.7589], ["O", "4e", 0.398, 0.1915, 0.3088]], "relaxed_in": "r²SCAN+U (U = 3 eV on Cu)", "starting_structure": "a measured one from the Crystallography Open Database"}, "ground_state": {"method": "r²SCAN+U", "program": "our DFT code", "energy_above_hull_meV_per_atom": 26, "magnetic_order": "antiferromagnetic"}, "run_times": {"this_property": ["Our DFT code, r²SCAN+U single point with Bader charges (40 atoms, 84 k-points, spin-polarised): 2.4 min on 16 vCPUs (AMD EPYC)."]}}